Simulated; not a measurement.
{"formula": "SrLa12Co6", "space_group": "Im-3", "property": "Bader charges", "method": {"name": "r²SCAN, with Bader's analysis of the density", "program": "our DFT code", "known_error": "In our tests on over 100 crystals, our DFT code's and VASP's mean charges of an element differed by 0.01 e in the median, and by about 0.3 e at most, in perchlorates, where our DFT code's match a calculation with all the electrons."}, "notes": ["A Bader charge is not an oxidation state: in a salt it's usually smaller, and in an alloy it also counts how the atoms share the space.", "Our own script averages the atoms' charges, and gives any maximum of the density on a bond between two like atoms of a non-metal or metalloid to those atoms.", "Electrons between the atoms, as in an electride, count as an atom's unless the density has a maximum there.", "The remaining notes are on the crystal's structure and ground state.", "r²SCAN puts the magnetic metals Cr, Fe and Co too low in energy beside many of their compounds, so one that has been made can seem unstable, most of all where that element is among its competing phases.", "r²SCAN can give a metal moments that are too large, or that the real one lacks, and can choose the wrong order."], "caution": "The crystal's structure or ground state is in some doubt; see the notes after the results.", "values": {"mean_charges_e": {"Sr": 0.69, "La": 0.65, "Co": -1.33}, "mean_basin_volumes_Å3": {"Sr": 30.2, "La": 32.0, "Co": 23.2}, "electrons_outside_the_atoms_per_formula_unit": 0.54}, "structure": {"cell": {"a": 10.387}, "sites": [["Sr", "2a", 0, 0, 0], ["La", "24g", 0, 0.1989, 0.3213], ["Co", "12e", 0.1106, 0, 0.5]], "relaxed_in": "r²SCAN", "starting_structure": "a guess, made by putting other elements into a known structure and scaling its cell"}, "ground_state": {"method": "r²SCAN", "program": "our DFT code", "energy_above_hull_meV_per_atom": 90, "magnetic_order": "ferrimagnetic", "kind_of_order_is_decided_in_this_method": false}, "notes_on_the_results": {"notes": ["The density has maxima away from the nuclei, whose 0.54 electrons per formula unit belong to no atom.", "The remaining notes are on the crystal's structure and ground state.", "The magnetic order is undecided, since the lowest states are too close to rank with confidence."]}, "run_times": {"this_property": ["Our DFT code, r²SCAN single point with Bader charges (19 atoms, 6×6×6 k-mesh, spin-polarised): 4.0 min on 16 vCPUs (Intel Xeon)."]}}